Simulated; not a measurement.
{"formula": "Ba2MnWO6", "space_group": "Fm-3m", "property": "lattice thermal conductivity", "of": {"temperature_K": 600}, "method": {"name": "the phonons' Boltzmann equation with three-phonon, four-phonon and isotope scattering but none by spins, and wave-like tunnelling between branches, on forces from r²SCAN+U", "program": "The DFT code, phono3py 4.13 and FourPhonon 1.3, with our own scripts for the force constants", "known_error": "In our test of r²SCAN near 300 K on 7 crystals with such strongly damped phonons, it was typically a factor of 1.4 from the measured value, and mostly too low. None of those was a metal or a magnet, or held hydrogen."}, "notes": ["The conductivity is a mean over directions, for the perfect lattice as it is at 0 K, whether or not that survives to this temperature.", "The force constants were fitted to the forces in 26 randomly displaced supercells, with Born charges found by perturbation theory with PBEsol+U, on the crystal as relaxed in that, with a U of 3.9 eV on Mn and 6.2 eV on W.", "The strongest bonds set the cubic forces' share, which says little of a loosely held atom.", "The carriers' medians are weighted by the heat that each mode carries, and that of the free path needn't be the product of the other two. These medians follow whichever modes still carry the heat, so more scattering can raise them.", "Branches are counted from the lowest at each wavevector.", "The phonons' mesh has 729 wavevectors, and a listed mode's share of the heat is that of all its equivalent wavevectors together. The modes nearest Γ also stand for the longer waves that the mesh misses, so their shares, and those of the lowest frequencies, depend on the mesh. The four-phonon rates are sampled at random, so the lifetime and share of a mode that is scattered mostly that way can be far off.", "Tunnelling between branches is in the conductivity, and is left out of the shares of the heat and of the medians.", "The grains' walls are taken to scatter every phonon.", "The heat capacity and the diffusivity too are the vibrations' alone.", "Wavevectors q are in the reciprocal axes of the conventional cell.", "The values leave out spin–orbit coupling.", "The remaining notes are on the crystal's structure and ground state.", "In our tests on oxides of divalent Mn or Ni, the gap in r²SCAN with a U was mostly too narrow, by up to 1.8 eV.", "r²SCAN+U can choose the wrong magnetic order, or give one to a crystal that really has none."], "caution": "Some of these results are doubtful; see the notes after them.", "values": {"conductivity_W_per_m_K": 2.2, "isotopically_pure_conductivity_W_per_m_K": 2.2, "conductivity_in_100_nm_grains_W_per_m_K": 2.0, "frequency_below_which_heat_is_carried_in_100_nm_grains_cm-1": {"50%": 77, "90%": 356}, "percent_of_heat_by_the_lowest_three_branches_in_100_nm_grains": 55, "lattice_thermal_diffusivity_mm2_per_s": 0.79, "isochoric_heat_capacity_MJ_per_m3_K": 2.81, "heat_carriers": {"median_free_path_nm": 6.4, "median_speed_km_per_s": 2.6, "median_lifetime_ps": 2.8, "percent_of_heat_capacity_that_carries_half_the_heat": 1.3}, "frequency_below_which_heat_is_carried_cm-1": {"50%": 75, "90%": 336}, "percent_of_heat_by_frequency_cm-1": {"0 to 50": 33, "50 to 100": 31, "100 to 150": 13, "150 to 200": 5, "200 to 250": 3, "250 to 300": 1, "300 to 350": 4, "350 to 400": 3, "400 to 450": 2, "over 450": 4}, "percent_of_heat_by_branch": {"1": 17, "2": 18, "3": 27, "4": 2, "5": 2, "6": 2, "7 to 30": 34}, "modes_that_carry_the_most_heat": [{"branch": 3, "at": "q = (1/9, 1/9, 1/9)", "equivalent_wavevectors": 8, "frequency_cm-1": 44, "speed_km_per_s": 5.4, "lifetime_ps": 9.3, "percent_of_heat": 9.2}, {"branch": 3, "at": "q = (1/3, 1/9, 1/9)", "equivalent_wavevectors": 24, "frequency_cm-1": 77, "speed_km_per_s": 4.5, "lifetime_ps": 4.2, "percent_of_heat": 5.9}, {"branch": 3, "at": "q = (2/9, 2/9, 0)", "equivalent_wavevectors": 12, "frequency_cm-1": 68, "speed_km_per_s": 4.8, "lifetime_ps": 4.8, "percent_of_heat": 4.3}, {"branch": 3, "at": "q = (2/9, 0, 0)", "equivalent_wavevectors": 6, "frequency_cm-1": 47, "speed_km_per_s": 5.0, "lifetime_ps": 6.0, "percent_of_heat": 3.6}, {"branch": 2, "at": "q = (2/9, 0, 0)", "equivalent_wavevectors": 6, "frequency_cm-1": 29, "speed_km_per_s": 3.0, "lifetime_ps": 14, "percent_of_heat": 2.9}, {"branch": 1, "at": "q = (2/9, 0, 0)", "equivalent_wavevectors": 6, "frequency_cm-1": 29, "speed_km_per_s": 3.0, "lifetime_ps": 14, "percent_of_heat": 2.9}, {"branch": 1, "at": "q = (1/9, 1/9, 1/9)", "equivalent_wavevectors": 8, "frequency_cm-1": 23, "speed_km_per_s": 2.8, "lifetime_ps": 10, "percent_of_heat": 2.8}, {"branch": 2, "at": "q = (1/9, 1/9, 1/9)", "equivalent_wavevectors": 8, "frequency_cm-1": 23, "speed_km_per_s": 2.8, "lifetime_ps": 10, "percent_of_heat": 2.8}], "heat_capacity_weighted_anharmonic_linewidth_percent_of_frequency": 5.5, "that_linewidth_without_four_phonon_scattering_percent": 3.5, "cubic_forces_at_classical_thermal_displacements_percent_of_harmonic": 23, "four_phonon_percent_of_heat_carrying_phonons_scattering": 21, "tunnelling_percent_of_conductivity": 20}, "structure": {"cell": {"a": 8.223}, "sites": [["Ba", "8c", 0.25, 0.25, 0.25], ["Mn", "4a", 0, 0, 0], ["W", "4b", 0.5, 0.5, 0.5], ["O", "24e", 0.2656, 0, 0]], "relaxed_in": "r²SCAN+U (U = 1.7 eV on Mn and 3 eV on W)", "starting_structure": "a calculated one from the Materials Project"}, "ground_state": {"method": "r²SCAN+U", "program": "dft", "energy_above_hull_meV_per_atom": 0, "magnetic_order": "antiferromagnetic"}, "notes_on_the_results": {"notes": ["The forces are those of the antiferromagnetic state that was calculated, at 0 K. Its spins then have less symmetry than the crystal, so the fit averages the force constants over their domains, and misses the harmonic forces by 1.4%. Heat that the spins carry is left out, and so is their scattering of phonons. That scattering would lower the lattice's part, above all where the spins are disordered. In our test at 300 K, MnF₂, MnO and MnTe, and NiO and Fe₂O₃ with a U, came out at 0.7 to 1.4 times their measured conductivities, but Cr₂O₃ at 3.4 times.", "The conductivity would be 28% higher without four-phonon scattering, and unchanged in the relaxation-time approximation.", "Our own correction for the longest sound waves, which phono3py's mesh samples poorly, gives 10% of the conductivity.", "Tunnelling isn't calculated again for the mean values without four-phonon scattering, with one isotope of each element and in grains, but is held at 0.45 W/(m K).", "By the fitted force constants, the lowest optical mode at Γ is 92 cm⁻¹, with 100% of its kinetic energy on O; and the lowest mode of the waves that double the cell, at L, is 74 cm⁻¹, moving the atoms mostly across the wavevector, with 62% of its kinetic energy on Ba and 29% on W.", "At 600 K its phonons are strongly damped. Heat then also shifts their frequencies, which is left out, and can change the value by a third or more.", "A separate calculation of its harmonic spectrum, by frozen waves, found no imaginary mode at its own wavevectors."]}, "run_times": {"this_property": ["Drawing of randomly displaced supercells: 1 s on 4 vCPUs (AMD EPYC).", "r²SCAN+U single point, 11 runs (spin-polarised): from 43 s (60 atoms, 2×2×2 k-mesh) to 3.2 min (100 atoms, 2×2×2 k-mesh) on 4 vCPUs, summing to 18 min.", "r²SCAN+U single point, 6 runs (spin-polarised): from 4 s (80 atoms, 2×2×2 k-mesh) to 4 s (100 atoms, 6 k-points) on one H100 GPU, summing to 23 s.", "r²SCAN+U single point, 13 runs (spin-polarised): from 16 s (100 atoms, 3 k-points) to 46 s (80 atoms, 2×2×2 k-mesh) on 16 vCPUs, summing to 5.8 min.", "PBEsol+U single point, 2 runs (20 atoms, spin-polarised): 19 s (32 k-points) and 39 s (196 k-points) on 4 vCPUs (Intel Xeon).", "PBEsol+U relaxation (20 atoms, 32 k-points, spin-polarised, 5 steps): 18 s on 4 vCPUs (AMD EPYC 9R45).", "PBEsol+U single point with band energies, 2 runs (20 atoms, 196 k-points, spin-polarised): 27 s (bands at 21 k-points) and 41 s (bands at 40 k-points) on 4 vCPUs (Intel Xeon 6975P-C).", "PBEsol+U DFPT permittivity and Born charges with their ground state (20 atoms, 64 k-points, 128-point k-mesh for the field's response in a reduced basis, spin-polarised): 2.2 min on one H100 GPU.", "phono3py and FourPhonon, phonon Boltzmann transport with three-phonon scattering and randomly sampled four-phonon processes, after a fit of force constants to given forces (10 atoms, 729 three-phonon q-points): 63 s on 16 vCPUs (AMD EPYC).", "Together these used 3.2 vCPU-hours and 2.6 min of an H100."]}}